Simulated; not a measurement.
{"formula": "Y4FeZn", "space_group": "C2/c", "property": "magnetic moments under pressure", "method": {"name": "r²SCAN, from cells of slightly less and more volume with the shape and atoms relaxed, at 0 K", "program": "dft", "known_error": "In our tests of r²SCAN on three strongly magnetic metals, the net moment's fall with pressure was within 12% of the measured one in two of them, but three times too small in YFe₂, and in 29 crystals whose d ln m/d ln V was 1 or more, another meta-GGA found no magnetic order in half, and typically differed by a factor of two in the rest."}, "notes": ["The remaining notes are on the crystal's structure and ground state.", "r²SCAN puts the magnetic metals Cr, Fe and Co too low in energy beside many of their compounds, so one that has been made can seem unstable, most of all where that element is among its competing phases.", "r²SCAN can give a metal moments that are too large, or that the real one lacks, and can choose the wrong order."], "caution": "The crystal's structure or ground state is in some doubt; see the notes after the results.", "values": {"log_moment_slope_with_log_volume": 0.8, "hydrostatic_bulk_modulus_GPa": 46.2}, "structure": {"cell": {"a": 8.376, "b": 12.513, "c": 6.21, "beta": 105.4}, "sites": [["Y", "8f", 0.1024, 0.1745, 0.0392], ["Y", "8f", 0.2078, 0.4213, 0.4108], ["Fe", "4e", 0, 0.0018, 0.25], ["Zn", "4e", 0, 0.628, 0.25]], "relaxed_in": "r²SCAN", "starting_structure": "a calculated one from the Alexandria database"}, "ground_state": {"method": "r²SCAN", "program": "dft", "energy_above_hull_meV_per_atom": 109, "magnetic_order": "antiferromagnetic"}, "notes_on_the_results": {"notes": ["With 2% less and more volume (steps of 0.02 in ln V), and the shape and atoms relaxed, in the same magnetic order, the pressure changes by +0.96 and −0.89 GPa, which is a bulk modulus of 46.2 GPa. Each 1% of volume changes a by 0.28%, b by 0.31% and c by 0.38%, and the angles too.", "The integral of the spin density's size, which is 0.89 μB per atom, changes by −1.67% when squeezed and by +1.53% when stretched, so d ln m/d ln V is 0.80.", "The remaining notes are on the crystal's structure and ground state.", "In its magnetic order, a distortion shifts atoms by up to 0.02 Å, which is averaged out in the structure that is given."]}, "run_times": {"this_property": ["r²SCAN relaxation in a fixed cell, 11 runs (24 atoms, 144 k-points, spin-polarised): from 4.8 min (3 steps) to 9.6 min (4 steps) on 16 vCPUs (Intel Xeon), summing to 82 min."]}}